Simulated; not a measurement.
{"material": "amorphous Sn₆₆Ga₁₈In₁₆ oxide", "family": "amorphous oxide semiconductors", "design": {"base": "Sn", "second": "Ga", "second_percent": 18, "third": "In", "third_percent": 16, "fourth": null, "fourth_percent": 0}, "nominal_atomic_percent": {"Ga": 6.36, "In": 5.65, "O": 64.66, "Sn": 23.32}, "method": "One cell of this glass, which learned potentials quenched from the melt and DFT then relaxed. One cell's values scatter about the glass's. Springs kept the hot anions from pairing. So fast a quench leaves more disorder than a real glass has, and the composition may really crystallise or unmix. VASP then calculated the cells in r²SCAN+rVV10 at one k-point, without spin. A cell counts as relaxed if no force is over 0.15 eV/Å. A learned potential proposes how the ions follow a strain or a field, and directions in which it slides are pinned. That can leave one cell's modulus a fifth too high. The moduli are Voigt's averages, an upper bound. Neighbours are counted within 1.32 times the cation's usual distance to its three nearest anions, and their means are over the cations. The mean bond length averages each kind of bond's median. The formation energy is from the elements' crystals and molecules, whose runs had their own cutoff and k-meshes, with no correction. The electrons' responses are plain r²SCAN's. ε∞ is from our DFT code, by perturbation theory on a 3×3×3 mesh, with the cells as VASP had relaxed them. The ions' part of κ is VASP's, with Born charges from a finite field at one k-point. The spectrum is VASP's, of independent electrons on a 3×3×3 mesh, with the empty bands raised by HSE06's shift. Tauc's line is fitted where α is 30,000 to 200,000 per cm, and no gap is given where it ends well below the cells' lowest transitions. The index is at 633 nm, from our DFT code's ε∞, with that spectrum's dispersion.", "check_against_measurements": {"summary": "Against measurements on dense films and bulk glasses of oxides and oxynitrides, this method's mean error, and its root-mean-square error in a change, were: density 1% low and 5% (45 cases); Young's modulus 18% low and 21% (29 cases); index 1% high and 3% (34 cases); dielectric constant κ 3% low and 37% (76 cases); Tauc gap 13% low and 23% (31 cases, and 1 with no value). Over amorphous materials of all sorts, they were 1% high and 2% for 50 bond lengths, and 1% high and 13% for 53 coordination numbers. No formation energy or thermal conductivity was compared. Those cases had ε∞ from VASP's finite field at one k-point, so the index and κ with our DFT code's ε∞ haven't been compared with measurements.", "properties": {"density": {"bar": "met", "least_change_taken_as_resolved": "12%"}, "Young's modulus": {"bar": "missed, with an error in a change of 21% (23% among films), against a bar of 11% and 64% for predicting no change", "least_change_taken_as_resolved": "26%"}, "refractive index": {"bar": "missed, with an error in a change of 4.1% among films, against a bar of 3.5% and 19% for predicting no change", "least_change_taken_as_resolved": "7%"}, "dielectric constant κ": {"bar": "missed, with an error in a change of 37% (45% among films), against a bar of 15% and 90% for predicting no change", "least_change_taken_as_resolved": "57%"}, "mean bond length": {"bar": "missed, with an error in a change of 2.7% among films, against a bar of 2% and 22% for predicting no change", "least_change_taken_as_resolved": "4%"}, "mean coordination number": {"bar": "missed, with an error in a change of 13% (15% among films), against a bar of 10% and 69% for predicting no change", "least_change_taken_as_resolved": "17%"}}}, "atoms_in_the_cell": {"Ga": 7, "In": 5, "O": 64, "Sn": 23}, "density_g_per_cm3": 6.342, "youngs_modulus_gpa": 131.915, "mean_coordination": 5.6, "mean_bond_length_angstrom": 2.056, "formation_energy_ev_per_atom": -1.789, "static_dielectric_constant": 12.506, "refractive_index": 2.094, "bulk_modulus_gpa": 125.437, "shear_modulus_gpa": 49.789, "electronic_dielectric_constant": 4.178, "hse06_gap_between_levels_at_gamma_ev": 2.462, "failures": [], "structure_from_the_learned_potential": {"cubic_cell_side_angstrom": 10.824, "positions_angstrom": {"Ga": [[7.958, 9.661, 2.582], [7.896, 5.222, 5.829], [9.064, 4.951, 8.521], [3.589, 5.787, 0.22], [8.867, 8.501, 8.412], [1.188, 6.312, 9.055], [3.589, 1.171, 3.593]], "In": [[0.789, 4.492, 6.173], [9.178, 9.689, 5.637], [6.289, 8.309, 10.821], [1.218, 9.82, 9.917], [5.665, 2.508, 6.119]], "O": [[4.542, 6.696, 7.945], [1.277, 2.888, 4.829], [2.912, 4.562, 6.538], [7.553, 5.727, 7.654], [5.349, 4.309, 7.168], [5.679, 2.995, 1.397], [5.668, 9.114, 8.833], [1.993, 7.874, 9.601], [8.041, 2.727, 2.147], [1.167, 3.433, 8.039], [2.514, 2.263, 9.91], [9.566, 10.327, 1.587], [10.573, 7.487, 1.981], [2.713, 6.923, 1.375], [9.472, 1.009, 5.312], [10.252, 8.575, 7.173], [10.821, 2.892, 0.875], [2.495, 5.164, 9.66], [4.869, 2.444, 4.117], [4.001, 1.9, 7.337], [7.678, 7.795, 1.695], [3.768, 5.123, 4.112], [7.709, 8.794, 6.782], [7.963, 1.664, 10.704], [4.842, 10.054, 6.268], [3.081, 10.395, 9.058], [10.236, 6.135, 9.543], [7.339, 0.594, 3.243], [2.035, 8.52, 3.296], [5.277, 6.351, 10.481], [9.947, 3.667, 3.65], [1.167, 4.952, 2.658], [10.764, 0.636, 9.831], [6.43, 5.308, 2.458], [9.245, 5.346, 1.314], [7.339, 3.501, 5.117], [1.153, 6.359, 7.243], [7.162, 10.124, 0.819], [0.77, 6.474, 4.659], [4.681, 7.713, 2.919], [0.515, 9.65, 5.037], [6.705, 8.865, 4.078], [4.809, 0.745, 0.634], [7.933, 7.524, 9.751], [8.578, 6.22, 4.289], [10.055, 8.886, 10.114], [9.587, 4.709, 6.679], [4.224, 10.317, 3.065], [9.64, 3.387, 9.418], [9.297, 9.069, 3.709], [1.093, 0.724, 7.196], [2.739, 2.11, 2.246], [6.987, 1.104, 6.705], [7.646, 4.668, 9.968], [3.407, 7.448, 5.218], [8.214, 10.261, 8.792], [0.484, 0.845, 3.239], [2.749, 0.499, 5.066], [3.601, 4.357, 1.374], [1.628, 9.908, 1.152], [4.28, 8.753, 0.046], [6.193, 6.191, 5.255], [4.725, 3.689, 9.624], [2.558, 8.948, 7.106]], "Sn": [[3.201, 3.568, 8.276], [6.621, 1.233, 1.395], [2.466, 6.473, 3.347], [6.796, 6.945, 3.412], [0.879, 2.884, 2.747], [4.704, 8.996, 4.544], [8.997, 10.749, 10.548], [4.988, 4.107, 2.898], [3.774, 8.437, 8.791], [0.549, 2.513, 9.711], [3.313, 8.93, 1.716], [8.479, 2.243, 4.032], [6.551, 10.243, 7.51], [0.726, 0.966, 5.268], [10.155, 5.741, 3.131], [3.01, 0.161, 7.1], [3.934, 2.514, 0.446], [0.264, 9.548, 2.745], [4.38, 5.837, 6.083], [9.365, 7.166, 0.357], [1.109, 8.001, 6.122], [5.997, 5.253, 8.943], [8.744, 3.543, 0.461]]}}, "structure_relaxed_by_dft": {"cubic_cell_side_angstrom": 10.804, "positions_angstrom": {"Ga": [[7.939, 9.647, 2.59], [7.88, 5.22, 5.818], [9.048, 4.935, 8.495], [3.585, 5.785, 0.22], [8.84, 8.464, 8.395], [1.185, 6.296, 9.038], [3.581, 1.174, 3.59]], "In": [[0.793, 4.483, 6.15], [9.158, 9.669, 5.632], [6.278, 8.287, 0.004], [1.206, 9.803, 9.889], [5.652, 2.509, 6.112]], "O": [[4.532, 6.687, 7.933], [1.294, 2.88, 4.816], [2.919, 4.54, 6.523], [7.548, 5.754, 7.64], [5.366, 4.312, 7.154], [5.675, 2.981, 1.401], [5.661, 9.104, 8.823], [1.988, 7.86, 9.594], [8.039, 2.709, 2.14], [1.153, 3.443, 8.025], [2.499, 2.254, 9.896], [9.543, 10.333, 1.591], [10.561, 7.471, 1.971], [2.701, 6.922, 1.375], [9.452, 1.01, 5.3], [10.238, 8.546, 7.168], [10.796, 2.885, 0.865], [2.493, 5.146, 9.642], [4.864, 2.444, 4.115], [3.996, 1.899, 7.328], [7.678, 7.774, 1.691], [3.765, 5.124, 4.102], [7.681, 8.768, 6.761], [7.929, 1.656, 10.676], [4.846, 10.04, 6.254], [3.08, 10.386, 9.05], [10.213, 6.11, 9.532], [7.299, 0.596, 3.256], [2.03, 8.517, 3.297], [5.275, 6.345, 10.463], [9.933, 3.658, 3.653], [1.167, 4.936, 2.637], [10.731, 0.634, 9.81], [6.43, 5.294, 2.447], [9.227, 5.328, 1.309], [7.311, 3.504, 5.1], [1.154, 6.342, 7.223], [7.139, 10.096, 0.822], [0.767, 6.461, 4.646], [4.684, 7.699, 2.905], [0.516, 9.64, 5.044], [6.702, 8.857, 4.072], [4.801, 0.738, 0.593], [7.907, 7.488, 9.736], [8.565, 6.211, 4.278], [10.028, 8.861, 10.105], [9.569, 4.681, 6.651], [4.234, 10.305, 3.049], [9.607, 3.364, 9.387], [9.293, 9.039, 3.707], [1.094, 0.742, 7.203], [2.735, 2.102, 2.229], [6.984, 1.118, 6.707], [7.616, 4.644, 9.953], [3.39, 7.44, 5.212], [8.19, 10.237, 8.777], [0.494, 0.839, 3.233], [2.745, 0.486, 5.065], [3.598, 4.353, 1.378], [1.621, 9.896, 1.143], [4.274, 8.738, 0.049], [6.178, 6.191, 5.239], [4.721, 3.676, 9.604], [2.554, 8.936, 7.103]], "Sn": [[3.189, 3.558, 8.268], [6.598, 1.217, 1.395], [2.454, 6.459, 3.334], [6.788, 6.934, 3.4], [0.877, 2.874, 2.734], [4.699, 8.981, 4.534], [8.972, 10.727, 10.528], [4.985, 4.102, 2.893], [3.771, 8.424, 8.787], [0.539, 2.503, 9.683], [3.304, 8.925, 1.715], [8.455, 2.244, 4.028], [6.543, 10.231, 7.499], [0.723, 0.966, 5.269], [10.137, 5.726, 3.12], [3.008, 0.161, 7.097], [3.928, 2.51, 0.44], [0.263, 9.537, 2.73], [4.372, 5.829, 6.072], [9.345, 7.145, 0.359], [1.114, 7.989, 6.11], [5.991, 5.249, 8.925], [8.721, 3.529, 0.453]]}}, "run_times": ["r²SCAN response to a field in our DFT code, 4 runs (99 to 102 atoms): 28 to 32 s each on one H100."]}